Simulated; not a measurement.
{"formula": "Ba3MgNb2O9", "space_group": "P-3m1", "property": "point defect", "of": {"defect": "Mg on Ba's site", "site": ["Ba", "2d", "1/3", "2/3", 0.3331]}, "method": {"name": "HSE06 supercell at one k-point, with the atoms held where r²SCAN left them after a search in PBEsol, and corrected for its size", "program": "VASP 6.6.1, with our DFT code for the band gap and the permittivities, and pydefect 0.10.1 for the correction", "known_error": "This sort of defect wasn't checked systematically, but donors' levels deeper than 0.1 eV were 0.3 eV from measured ones on average, and anion vacancies' 0.5 eV."}, "notes": ["The remaining notes are on the crystal's structure and ground state.", "In a wide-gap oxide of Ti, V, Nb, Ta, Mo or W, the gap in r²SCAN is typically 0 to 15% below the measured edge of absorption, by our tests."], "caution": "Some of these results are doubtful; see the notes after them.", "structure": {"cell": {"a": 5.785, "c": 7.1}, "sites": [["Ba", "1a", 0, 0, 0], ["Ba", "2d", "1/3", "2/3", 0.3331], ["Mg", "1b", 0, 0, 0.5], ["Nb", "2d", "1/3", "2/3", 0.8212], ["O", "3e", 0.5, 0, 0], ["O", "6i", 0.1718, 0.8282, 0.6745]], "relaxed_in": "r²SCAN", "starting_structure": "a measured one from the Crystallography Open Database"}, "values": {"host_band_gap_eV": 4.27, "stable_charges": [2, 0], "transition_levels": [{"charges": "+2/0", "above_valence_band_eV": 0.96, "below_conduction_band_eV": 3.31}]}, "ground_state": {"method": "r²SCAN", "program": "our DFT code", "energy_above_hull_meV_per_atom": 0, "magnetic_order": "none"}, "notes_on_the_results": {"notes": ["Charges from +2 to −2 were calculated, in a supercell of 90 atoms whose images lie 10.0 Å apart. There, at one mean-value k-point, away from Γ, VASP relaxed 16 defect structures with PBEsol, and then, with r²SCAN, the best at each charge that the defect held. A relaxation stops, often at its first step in the second functional, once it is predicted to gain under 4 meV more in the first or 8 meV in the second, and that gain is counted. One that runs out of steps may have up to 50 meV left. The size correction (after Kumagai and Oba) uses a static permittivity of 27 to 45 by axis. Of two sites it is on the one that is lowest at a charge of 0, by 0.13 eV in PBEsol. Its other charges were started only there, and on another site its levels may differ.", "VASP then ran HSE06 on three of the defect's structures and on the perfect cell, with the atoms held. Those are the states that were stable in r²SCAN or might become so, and the hybrid hasn't tested any other charge. The valence-band top is the perfect cell's highest level, moved by r²SCAN's step from its k-point to the true top, and the gap of 4.3 eV is HSE06's by our DFT code.", "As the Fermi level rises through the gap, the defect's charge goes from +2 to 0. (+2/0) lies 0.96 eV above the valence-band top and 3.31 eV below the conduction-band bottom. It takes more than one electron at once (negative U), and there the charge +1 lies 0.31 eV higher. No negative state was found to be stable in the gap.", "Counting from the valence-band top, the study from r²SCAN's energies, in the same gap, has (+2/0) at 0.88 eV.", "At a charge of 0, it has 6 O at 2.03 to 3.09 Å and 2 Nb at 3.02 to 3.14 Å, where Ba had 12 O at 2.90 Å and 4 Nb at 3.47 to 3.52 Å (of which 2 Nb are now 3.73 to 4.37 Å away and 6 O are now 3.11 to 3.89 Å away), and lies 1.0 Å off the site. At a charge of +2, it has 6 O at 2.07 to 3.08 Å and 2 Nb at 2.97 to 3.10 Å, where Ba had 12 O at 2.90 Å and 4 Nb at 3.47 to 3.52 Å (of which 2 Nb are now 4.17 Å away and 6 O are now 3.18 to 3.77 Å away), and lies 1.0 Å off the site, and one O atom has moved 1.6 Å towards the defect's site.", "At a charge of +2, HSE06 leaves a force of 0.8 eV/Å, net of any in the perfect cell, on an atom, so that state might gain up to some tenths of an eV by relaxing.", "An electron that might trap itself beside it wasn't sought. Places off the site weren't searched at a charge of 0, and so small an ion may lie lower at one. This Mg has no valence electron left to give once the defect's charge is 0, so at +2 the further holes are on the host's atoms, some of which may have formed a new bond. Only the nearest neighbours are listed, so longer bonds may be left out.", "In the study in r²SCAN, but for the move of the valence-band top to HSE06's, the last hole at a charge of +2 is bound hardly more deeply, if at all, than one that traps itself in the perfect crystal, which gains 0.48 eV with its self-interaction avoided. So it may belong or pass to the host, and that charge may not be stable. In such a compound of Nb, HSE06's gap may be too wide as well as too narrow, and the levels' depths err with it."]}, "run_times": {"this_property": ["Our DFT code, r²SCAN single point (15 atoms, 4×4×4 k-mesh): 8 s on 4 vCPUs (AMD EPYC).", "Our DFT code, HSE06 single point with band energies (15 atoms, 36 k-points, bands at 2 k-points): 39 s on 16 vCPUs (AMD EPYC).", "Our DFT code, r²SCAN single point with band energies (15 atoms, 100 k-points, bands at 4 k-points): 9 s on 4 vCPUs (AMD EPYC).", "Our DFT code, r²SCAN DFPT Γ-point phonons, permittivity and Born charges with their ground state (15 atoms, 4×4×4 k-mesh, further k-points of its own for the field's response): 44 s on 16 vCPUs (Intel Xeon).", "pydefect, finite-size charge corrections, 24 runs: 2 to 5 s each on 4 vCPUs, summing to 68 s.", "Its runs, timed or not, include those on the perfect crystal, and the semilocal search for the defect's structures."]}}